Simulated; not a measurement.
{"formula": "U3ZrC4", "space_group": "P2/c", "property": "plasma frequency and Fermi velocity", "method": {"name": "r²SCAN", "program": "The DFT code and BoltzTraP2 26.3.1", "known_error": "In our tests on 28 metals, its plasma frequencies missed the measured ones by 13% in the median and were mostly too high, most of all in the magnets Fe and FeSn, at 1.7 and 2.6 times the measured."}, "notes": ["BoltzTraP2 interpolated the bands from 1880 irreducible k-points. The sums over the Fermi surface are at 300 K, without spin–orbit coupling. The plasma frequency is Drude's, unscreened. All electrons are taken to have one mean free path λ, which isn't calculated. Correlations that make electrons heavier are left out.", "In reality an actinide's 5f bands are much changed by spin–orbit coupling and by correlation, which are left out, so these figures are only a rough guide wherever those bands reach the Fermi level.", "These are the figures of the magnetic order that is given, and can change much with that order.", "The remaining notes are on the crystal's structure and ground state.", "A partly filled 5f shell has several states in r²SCAN, and a calculation can end in one that is up to 0.1 eV per atom above the lowest, with another gap and another ranking of the magnetic orders. In our tests, r²SCAN's volumes for metals with moments on uranium ran from 4% too small to 7% too large. In our tests against measurement, r²SCAN bound uranium's carbides too weakly, by 0.05 to 0.3 eV per atom, and most where they have least carbon.", "DFT can miss strong correlation in the 5f bands of uranium, so the real states at the Fermi level may be quite different.", "r²SCAN can give a metal moments that are too large, or that the real one lacks, and can choose the wrong order."], "caution": "The crystal's structure or ground state is in some doubt; see the notes after the results.", "values": {"plasma_frequency_eV": 2.24, "rms_fermi_velocity_1e5_m_per_s": 2.04, "resistivity_times_mean_free_path_1e-16_ohm_m2": 22.4, "lowest_plasma_frequency_eV": 1.86, "highest_plasma_frequency_eV": 2.49, "resistivity_times_mean_free_path_along_best_axis_1e-16_ohm_m2": 18.3, "resistivity_times_mean_free_path_along_worst_axis_1e-16_ohm_m2": 30.0}, "structure": {"cell": {"a": 6.047, "b": 6.97, "c": 6.02, "beta": 109.52}, "sites": [["U", "2e", 0, 0.1222, 0.25], ["U", "2e", 0, 0.6279, 0.25], ["U", "2f", 0.5, 0.3731, 0.25], ["Zr", "2f", 0.5, 0.879, 0.25], ["C", "4g", 0.2552, 0.1228, 0.0011], ["C", "4g", 0.2557, 0.3687, 0.5049]], "relaxed_in": "r²SCAN", "starting_structure": "a calculated one from the Alexandria database"}, "ground_state": {"method": "r²SCAN", "program": "dft", "energy_above_hull_meV_per_atom": 24, "magnetic_order": "antiferromagnetic", "kind_of_order_is_decided_in_this_method": false}, "notes_on_the_results": {"notes": ["The plasma frequency is 2.49 eV along [101], 2.33 along b and 1.86 along [10−1], with a root mean square of 2.24. On their own k-mesh, these sums have 0.69 states per eV and atom at the Fermi level.", "The resistivity times λ is 18.3 × 10⁻¹⁶ Ω m² along [101], 21.7 along b and 30.0 along [10−1], with a harmonic mean of 22.4.", "The remaining notes are on the crystal's structure and ground state.", "The ground state's moments on uranium are the spins alone, without the orbital moments that spin–orbit coupling brings. The real moments on uranium, and their order, may be quite different, and in many such metals they vanish.", "The magnetic order is undecided, since the lowest states are too close to rank with confidence.", "Spin–orbit coupling takes the ground state's density of states at the Fermi level from 0.70 to 1.00 per eV per atom. So large a change may come from a sharp peak, and is then unreliable."]}, "run_times": {"this_property": ["r²SCAN single point with band energies, 11 runs (16 atoms, 384 k-points, spin-polarised): from 1.9 min (bands at 96 k-points) to 5.3 min (bands at 320 k-points) on 16 vCPUs (Intel Xeon), summing to 39 min.", "BoltzTraP2, band interpolation and Boltzmann transport, 4 runs (16 atoms, 24 bands): from 5 s (96 irreducible k-points) to 22 s (1,880 irreducible k-points) on 4 vCPUs (Intel Xeon), summing to 41 s.", "Together these used 11 vCPU-hours."]}}